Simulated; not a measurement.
{"formula": "K3InF6", "space_group": "P2_1/c", "property": "relaxed structure and formation energy", "method": {"name": "r²SCAN", "program": "dft", "known_error": "On oxides and halides in our tests, it missed measured formation enthalpies by 0.07 eV per atom and volumes by 1% on average. Its competing phases and elements may have used any of our builds. Put on one zero, their energies agreed within 0.13 meV per atom in nine of ten, but about one magnetic run in fifty ended in another state."}, "notes": ["A learned potential took the relaxation's first steps, and DFT finished it. No distortion of lower symmetry was looked for, except any that an order of spins or orbitals brings, so the crystal may be unstable against one.", "The hull is built from a list of measured and predicted phases of these elements, in the same method. Most of those were relaxed by a learned potential and then loosely by DFT, which in a few left the potential's cell as it was.", "A label such as K1 counts that element's sites, in the structure's order.", "The formation energy is relative to bcc K, tetragonal In and F₂ molecules.", "The gap of a halide in r²SCAN is typically 25 to 35% too narrow, by our tests."], "structure": {"cell": {"a": 6.188, "b": 6.468, "c": 10.705, "beta": 124.59}, "sites": [["K", "2a", 0, 0, 0], ["K", "4e", 0.2275, 0.0555, 0.7458], ["In", "2d", 0.5, 0, 0.5], ["F", "4e", 0.1809, 0.1767, 0.4529], ["F", "4e", 0.2621, 0.7366, 0.4307], ["F", "4e", 0.3896, 0.0535, 0.2794]], "relaxed_in": "r²SCAN", "before_relaxation": {"source": "a calculated one from the Open Quantum Materials Database", "space_group": "P2_1/c", "cell": {"a": 6.069, "b": 6.399, "c": 10.369, "beta": 124.14}, "sites": [["K", "2a", 0, 0, 0], ["K", "4e", 0.2242, 0.0618, 0.7463], ["In", "2d", 0.5, 0, 0.5], ["F", "4e", 0.1712, 0.1763, 0.4505], ["F", "4e", 0.2624, 0.7296, 0.4278], ["F", "4e", 0.3968, 0.0576, 0.2745]]}}, "values": {"formation_energy_eV_per_atom": -2.996, "energy_above_hull_meV_per_atom": 0, "cohesive_energy_eV_per_atom": 4.02, "band_gap_eV": 6.4, "gap_is_direct": false, "least_direct_gap_eV": 6.5, "density_g_per_cm3": 3.26, "volume_Å3_per_atom": 17.64, "magnetic_order": "none", "dimensions_of_bonding": 3, "is_polar": false, "nearest_neighbours_Å": {"In–F": 2.08, "K–F": 2.55}, "neighbours": {"K1": "6 F (2 at 2.55, 2 at 2.59 and 2 at 2.63 Å) [KF₆ octahedron, angles 84 to 96°]", "K2": "8 F at 2.63 to 3.30 Å [1 more F at 3.74 Å]", "In": "6 F (4 at 2.08 and 2 at 2.09 Å) [InF₆ octahedron]", "F1": "1 In at 2.08 Å and 4 K at 2.55 to 3.08 Å", "F2": "1 In at 2.09 Å and 4 K (3 at 2.63 to 2.84 and 1 at 3.30 Å)", "F3": "1 In at 2.08 Å and 3 K (1 at 2.59, 1 at 2.63 and 1 at 2.67 Å)"}, "shortest_distances_of_other_pairs_Å": {"K–K": 3.6, "K–In": 3.65}, "lowest_mixture_of_other_formulas": [{"formula": "K2InF5", "space_group": "Pnma", "share_of_atoms": 0.8, "formation_energy_eV_per_atom": -2.983, "structure_is_by_analogy": true}, {"formula": "KF", "space_group": "Fm-3m", "share_of_atoms": 0.2, "formation_energy_eV_per_atom": -2.929, "structure_is_from": "the Materials Project"}], "energy_above_that_mixture_meV_per_atom": -24}, "measured": ["Measured on K3InF6 (Fd-3): volume 17.36 Å³/atom (diffraction)."], "notes_on_the_results": {"notes": ["Another structure of this formula, one from the Materials Project in space group Pn-3, lies 19 meV per atom above the crystal.", "The relaxed crystal is itself among the listed phases, one from OQMD.", "No moments survive from a start with parallel spins.", "The band gap is indirect, from the zone-boundary point k = (0.5, 0, 0) to Γ. The least direct gap lies at Γ. Here k is in the reciprocal axes of the conventional cell."]}, "run_times": {"relaxation_and_ground_state": ["The learned potential PET-MAD, first guess at the structure, which DFT may not use (20 atoms): 9 s on 4 vCPUs (Intel Xeon).", "r²SCAN single point (20 atoms, 36 k-points, spin-polarised): 66 s on 4 vCPUs (Intel Xeon).", "r²SCAN single point (20 atoms, 120 k-points): 18 s on 16 vCPUs (Intel Xeon).", "r²SCAN relaxation (20 atoms, 36 k-points, 4 steps): 13 s on 16 vCPUs (Intel Xeon).", "r²SCAN single point with band energies, 2 runs (20 atoms, 36 k-points): 8 s (bands at 19 k-points) and 16 s (bands at 85 k-points) on 16 vCPUs (Intel Xeon).", "Together these used 20 vCPU-minutes."]}}